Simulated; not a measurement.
{"formula": "Ca3AgHf3F20", "space_group": "P6_3/m", "property": "Bader charges", "method": {"name": "r²SCAN, with Bader's analysis of the density", "program": "our DFT code", "known_error": "In our tests on over 100 crystals, our DFT code's and VASP's mean charges of an element differed by 0.01 e in the median, and by about 0.3 e at most, in perchlorates, where our DFT code's match a calculation with all the electrons."}, "notes": ["Sites are numbered by element in the order of the structure's list, and are given only where an element's atoms differ by 0.05 e or more.", "A Bader charge is not an oxidation state: in a salt it's usually smaller, and in an alloy it also counts how the atoms share the space.", "Our own script averages the atoms' charges, and gives any maximum of the density on a bond between two like atoms of a non-metal or metalloid to those atoms.", "The values leave out spin–orbit coupling.", "The remaining notes are on the crystal's structure and ground state.", "r²SCAN can choose the wrong magnetic order, or give one to a crystal that really has none."], "caution": "The crystal's structure or ground state is in some doubt; see the notes after the results.", "values": {"mean_charges_e": {"Ag": 1.33, "Ca": 1.71, "Hf": 2.94, "F": -0.76}, "charges_of_unlike_sites_e": {"F1": -0.6, "F2": -0.82, "F3": -0.75, "F4": -0.79, "F5": -0.77, "F6": -0.77, "F7": -0.77}, "mean_basin_volumes_Å3": {"Ag": 15.4, "Ca": 11.6, "Hf": 9.4, "F": 15.9}}, "structure": {"cell": {"a": 10.592, "c": 8.427}, "sites": [["Ag", "2a", 0, 0, 0.25], ["Ca", "6h", 0.1641, 0.4334, 0.25], ["Hf", "6h", 0.4154, 0.2775, 0.25], ["F", "2b", 0, 0, 0], ["F", "2c", "1/3", "2/3", 0.25], ["F", "6h", 0.0331, 0.7998, 0.25], ["F", "6h", 0.0589, 0.5873, 0.25], ["F", "6h", 0.2823, 0.0575, 0.25], ["F", "6h", 0.5507, 0.1845, 0.25], ["F", "12i", 0.1446, 0.4259, 0.5143]], "relaxed_in": "r²SCAN", "starting_structure": "a calculated one from the Materials Project"}, "ground_state": {"method": "r²SCAN", "program": "our DFT code", "energy_above_hull_meV_per_atom": 13, "magnetic_order": "antiferromagnetic"}, "notes_on_the_results": {"notes": ["The basins leave out 3% of the cell, where the density is under 0.001 electrons per bohr³.", "The remaining notes are on the crystal's structure and ground state.", "Without a U, the gap in r²SCAN of a compound with moments on an open d shell can be several times too narrow."]}, "run_times": {"this_property": ["Our DFT code, r²SCAN single point with Bader charges (54 atoms, 80 k-points, spin-polarised): 4.6 min on 16 vCPUs (Intel Xeon)."]}}